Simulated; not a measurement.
{"formula": "MgO", "space_group": "P3m1", "property": "band gap under pressure", "method": {"name": "r²SCAN, from cells of slightly less and more volume with the shape and atoms relaxed, at 0 K", "program": "dft", "known_error": "In our tests of r²SCAN on nine mostly stiff crystals without moments, the gap's dE/d ln V was on average 1.0 eV from the measured one and its dE/dP 7 meV per GPa, though a soft crystal's error per GPa can be many times that."}, "notes": ["The remaining notes are on the crystal's structure and ground state.", "The gap in r²SCAN is typically 20 to 30% too narrow, by our tests."], "structure": {"cell": {"a": 3.256, "c": 15.486}, "sites": [["Mg", "1a", 0, 0, 0], ["Mg", "1a", 0, 0, 0.3318], ["Mg", "1a", 0, 0, 0.6656], ["Mg", "1b", "1/3", "2/3", 0.1662], ["Mg", "1b", "1/3", "2/3", 0.4974], ["Mg", "1c", "2/3", "1/3", 0.8318], ["O", "1a", 0, 0, 0.2043], ["O", "1a", 0, 0, 0.5368], ["O", "1a", 0, 0, 0.8712], ["O", "1b", "1/3", "2/3", 0.0387], ["O", "1b", "1/3", "2/3", 0.3699], ["O", "1c", "2/3", "1/3", 0.7043]], "relaxed_in": "r²SCAN", "starting_structure": "a calculated one from the Alexandria database"}, "values": {"gap_slope_with_pressure_meV_per_GPa": 43.0, "gap_slope_with_log_volume_eV": -5.38, "least_direct_gap_slope_with_log_volume_eV": -5.38, "hydrostatic_bulk_modulus_GPa": 125}, "measured": ["Measured on MgO (periclase, Fm-3m): bulk modulus 163 GPa.", "Measured on MgO (periclase, Fm-3m): bulk modulus 162.8 GPa (298 K, adiabatic, Voigt-Reuss-Hill average).", "Measured on MgO (rock-salt, Fm-3m): bulk modulus 167 GPa (extrapolated to the athermal limit)."], "ground_state": {"method": "r²SCAN", "program": "dft", "energy_above_hull_meV_per_atom": 129, "band_gap_eV": 4.28, "magnetic_order": "none"}, "notes_on_the_results": {"notes": ["With 2% less and more volume (steps of 0.02 in ln V), and the shape and atoms relaxed, the pressure changes by +2.60 and −2.41 GPa, which is a bulk modulus of 125 GPa. Each 1% of volume changes a by 0.30% and c by 0.40%.", "The r²SCAN gap changes by +108 meV when squeezed and by −107 meV when stretched, so dE/d ln V is −5.38 eV and dE/dP is 43.0 meV per GPa.", "The gap stays direct, so the least direct gap has nearly the same slope.", "The remaining notes are on the crystal's structure and ground state.", "The crystal lies 129 meV per atom above another structure of this formula, a measured one (COD 9006768) in space group Fm-3m."]}, "run_times": {"this_property": ["r²SCAN relaxation in a fixed cell, 7 runs (12 atoms, 288 k-points): from 8 s (2 steps) to 18 s (3 steps) on 16 vCPUs (Intel Xeon), summing to 91 s.", "r²SCAN single point with band energies, 3 runs (12 atoms, 98 k-points, bands at 30 k-points): 13 s each on 4 vCPUs (Intel Xeon), summing to 39 s.", "Together these used 27 vCPU-minutes."]}}